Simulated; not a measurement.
{"material": "amorphous Zn₅₇Mg₁₇Ga₁₆In₁₀ oxide", "family": "amorphous oxide semiconductors", "design": {"base": "Zn", "second": "Mg", "second_percent": 17, "third": "Ga", "third_percent": 16, "fourth": "In", "fourth_percent": 10}, "nominal_atomic_percent": {"Ga": 7.51, "In": 4.69, "Mg": 7.98, "O": 53.05, "Zn": 26.76}, "method": "One cell of this glass, which learned potentials quenched from the melt and DFT then relaxed. One cell's values scatter about the glass's. Springs kept the hot anions from pairing. So fast a quench leaves more disorder than a real glass has, and the composition may really crystallise or unmix. VASP then calculated the cells in r²SCAN+rVV10 at one k-point, without spin. A cell counts as relaxed if no force is over 0.15 eV/Å. A learned potential proposes how the ions follow a strain or a field, and directions in which it slides are pinned. That can leave one cell's modulus a fifth too high. The moduli are Voigt's averages, an upper bound. Neighbours are counted within 1.32 times the cation's usual distance to its three nearest anions, and their means are over the cations. The mean bond length averages each kind of bond's median. The formation energy is from the elements' crystals and molecules, whose runs had their own cutoff and k-meshes, with no correction. The electrons' responses are plain r²SCAN's. The spectrum is of independent electrons on a finer mesh, with the empty bands raised by HSE06's shift. Tauc's line is fitted where α is 30,000 to 200,000 per cm, and no gap is given where it ends well below the cells' lowest transitions. The index is at 633 nm, from ε∞ in a finite field, with that spectrum's dispersion.", "check_against_measurements": {"summary": "Against measurements on dense films and bulk glasses of oxides and oxynitrides, this method's mean error, and its root-mean-square error in a change, were: density 1% low and 5% (45 cases); Young's modulus 18% low and 21% (29 cases); index 1% high and 3% (34 cases); dielectric constant κ 3% low and 37% (76 cases); Tauc gap 13% low and 23% (31 cases, and 1 with no value). Over amorphous materials of all sorts, they were 1% high and 2% for 50 bond lengths, and 1% high and 13% for 53 coordination numbers. No formation energy or thermal conductivity was compared.", "properties": {"density": {"bar": "met", "least_change_taken_as_resolved": "12%"}, "Young's modulus": {"bar": "missed, with an error in a change of 21% (23% among films), against a bar of 11% and 64% for predicting no change", "least_change_taken_as_resolved": "26%"}, "refractive index": {"bar": "missed, with an error in a change of 4.1% among films, against a bar of 3.5% and 19% for predicting no change", "least_change_taken_as_resolved": "7%"}, "dielectric constant κ": {"bar": "missed, with an error in a change of 37% (45% among films), against a bar of 15% and 90% for predicting no change", "least_change_taken_as_resolved": "57%"}, "mean bond length": {"bar": "missed, with an error in a change of 2.7% among films, against a bar of 2% and 22% for predicting no change", "least_change_taken_as_resolved": "4%"}, "mean coordination number": {"bar": "missed, with an error in a change of 13% (15% among films), against a bar of 10% and 69% for predicting no change", "least_change_taken_as_resolved": "17%"}}}, "atoms_in_the_cell": {"Ga": 7, "In": 5, "Mg": 8, "O": 53, "Zn": 27}, "density_g_per_cm3": 5.269, "youngs_modulus_gpa": 109.353, "mean_coordination": 4.404, "mean_bond_length_angstrom": 1.999, "formation_energy_ev_per_atom": -1.857, "bulk_modulus_gpa": 115.763, "shear_modulus_gpa": 40.726, "failures": [], "structure_from_the_learned_potential": {"cubic_cell_side_angstrom": 10.737, "positions_angstrom": {"Ga": [[1.417, 3.461, 1.09], [4.422, 6.449, 0.264], [7.501, 1.024, 9.751], [0.562, 7.191, 4.291], [2.414, 8.6, 9.975], [1.883, 10.299, 7.896], [9.52, 9.492, 9.241]], "In": [[2.596, 5.108, 5.78], [7.82, 4.109, 9.527], [3.19, 9.023, 2.657], [9.903, 1.033, 6.789], [7.331, 2.411, 2.206]], "Mg": [[4.768, 3.371, 0.929], [10.477, 5.647, 9.91], [2.313, 2.193, 6.745], [8.266, 10.314, 1.802], [10.171, 1.598, 3.613], [0.874, 7.387, 7.833], [8.546, 6.889, 7.064], [1.392, 6.883, 1.133]], "O": [[0.5, 2.857, 2.634], [4.163, 7.898, 9.897], [1.255, 7.139, 9.868], [5.53, 8.498, 6.828], [2.612, 8.472, 7.702], [8.359, 2.233, 4.019], [0.008, 7.5, 2.43], [6.444, 10.322, 9.355], [6.895, 2.442, 8.785], [6.044, 0.561, 6.327], [3.083, 3.101, 5.098], [0.517, 1.292, 5.173], [0.593, 5.084, 0.915], [1.561, 8.868, 4.136], [8.553, 10.408, 5.91], [4.136, 4.778, 10.352], [8.597, 5.136, 2.986], [6.209, 6.849, 0.702], [6.127, 3.532, 6.031], [4.824, 9.571, 1.475], [7.17, 5.729, 8.396], [4.147, 5.694, 7.338], [8.755, 6.231, 0.01], [6.73, 0.297, 2.921], [3.031, 3.673, 1.987], [1.484, 6.874, 5.971], [5.397, 2.81, 2.839], [0.964, 1.239, 7.927], [10.121, 6.12, 7.943], [1.485, 2.208, 10.56], [1.276, 5.492, 3.806], [8.22, 8.422, 8.402], [3.799, 2.417, 8.161], [9.365, 3.058, 6.675], [9.857, 10.482, 2.986], [9.395, 9.292, 0.356], [4.29, 8.656, 4.474], [7.873, 8.267, 2.729], [8.159, 1.226, 0.712], [9.632, 7.567, 5.114], [7.117, 6.395, 5.636], [1.734, 4.096, 7.431], [3.042, 0.501, 3.186], [3.324, 6.85, 1.734], [4.631, 1.452, 0.408], [0.256, 9.294, 8.176], [9.861, 3.746, 9.46], [1.856, 9.002, 1.015], [2.896, 10.37, 9.506], [9.183, 0.602, 8.91], [2.86, 0.093, 6.346], [6.835, 3.863, 0.686], [4.317, 5.598, 4.474]], "Zn": [[4.921, 3.631, 4.493], [2.74, 8.336, 5.724], [4.626, 10.082, 5.946], [4.839, 0.805, 2.333], [7.359, 7.204, 9.705], [7.189, 0.61, 4.754], [5.553, 2.12, 7.406], [10.665, 1.976, 9.488], [9.343, 9.361, 4.489], [6.934, 9.737, 7.486], [2.392, 2.391, 3.425], [5.407, 7.209, 5.169], [7.943, 3.362, 5.52], [10.482, 4.762, 2.763], [0.226, 9.509, 1.784], [8.197, 6.685, 4.058], [4.348, 7.541, 7.996], [3.411, 4.322, 8.613], [6.003, 5.243, 6.934], [10.541, 4.286, 7.522], [7.504, 5.494, 1.442], [3.165, 1.622, 9.849], [1.812, 0.03, 4.66], [9.161, 7.545, 1.351], [3.117, 5.364, 2.948], [4.827, 10.302, 10.365], [6.184, 8.419, 1.938]]}}, "structure_relaxed_by_dft": {"cubic_cell_side_angstrom": 10.684, "positions_angstrom": {"Ga": [[1.435, 3.416, 1.072], [4.451, 6.504, 0.298], [7.412, 1.131, 9.715], [0.554, 7.131, 4.284], [2.363, 8.566, 9.884], [1.897, 10.256, 7.836], [9.443, 9.48, 9.219]], "In": [[2.589, 5.058, 5.752], [7.773, 4.193, 9.502], [3.183, 8.977, 2.599], [9.862, 0.907, 6.75], [7.483, 2.845, 2.237]], "Mg": [[4.78, 3.369, 0.899], [10.421, 5.633, 9.861], [2.279, 2.179, 6.702], [8.312, 10.544, 1.698], [10.13, 1.554, 3.649], [0.846, 7.339, 7.771], [8.468, 6.854, 7.049], [1.378, 6.85, 1.106]], "O": [[0.487, 2.782, 2.6], [4.139, 7.912, 9.828], [1.236, 7.072, 9.792], [5.529, 8.456, 6.769], [2.591, 8.428, 7.649], [8.287, 2.124, 4.021], [10.682, 7.423, 2.419], [6.441, 10.322, 9.285], [6.85, 2.54, 8.711], [6.031, 0.588, 6.256], [3.065, 3.062, 5.065], [0.553, 1.266, 5.171], [0.612, 5.046, 0.905], [1.577, 8.796, 4.08], [8.493, 10.243, 5.87], [4.107, 4.823, 10.333], [8.487, 4.846, 2.86], [6.195, 7.047, 0.726], [6.06, 3.496, 6.003], [4.786, 9.529, 1.433], [7.08, 5.787, 8.385], [4.094, 5.669, 7.301], [8.724, 6.277, 0.012], [6.724, 10.626, 2.895], [3.058, 3.614, 1.976], [1.504, 6.832, 5.942], [5.489, 2.729, 2.816], [0.949, 1.223, 7.88], [10.043, 6.073, 7.901], [1.489, 2.166, 10.489], [1.264, 5.418, 3.798], [8.182, 8.399, 8.36], [3.753, 2.423, 8.113], [9.366, 2.95, 6.618], [9.77, 10.405, 3.005], [9.283, 9.335, 0.398], [4.322, 8.607, 4.402], [7.839, 7.948, 2.932], [8.092, 1.499, 0.727], [9.563, 7.385, 5.111], [7.068, 6.28, 5.644], [1.708, 4.07, 7.398], [3.071, 0.48, 3.149], [3.286, 6.84, 1.744], [4.708, 1.468, 0.342], [0.251, 9.256, 8.165], [9.793, 3.745, 9.442], [1.804, 8.955, 0.98], [2.9, 10.333, 9.445], [9.105, 0.638, 8.885], [2.882, 0.101, 6.296], [6.723, 4.045, 0.666], [4.307, 5.542, 4.437]], "Zn": [[4.894, 3.557, 4.443], [2.775, 8.263, 5.668], [4.632, 10.036, 5.873], [4.914, 0.806, 2.25], [7.263, 7.288, 9.689], [7.153, 0.548, 4.669], [5.486, 2.102, 7.373], [10.598, 1.976, 9.433], [9.029, 9.115, 4.348], [6.944, 9.721, 7.404], [2.396, 2.333, 3.395], [5.41, 7.144, 5.118], [7.857, 3.208, 5.609], [10.452, 4.7, 2.723], [0.246, 9.462, 1.865], [8.194, 6.328, 4.111], [4.346, 7.509, 7.946], [3.364, 4.324, 8.613], [5.944, 5.19, 6.938], [10.463, 4.236, 7.486], [7.398, 5.692, 1.423], [3.19, 1.603, 9.808], [1.821, 10.681, 4.621], [9.08, 7.601, 1.377], [3.105, 5.321, 2.917], [4.815, 10.159, 10.267], [6.234, 8.695, 2.277]]}}, "run_times": ["melt and quench on the learned potential PET-MAD-S 1.6 (with VASP's single points, to correct its pressure), 6 runs (98 to 100 atoms): 1,954 to 6,378 s each on 16 vCPUs (AMD EPYC, Intel Xeon).", "r²SCAN+rVV10 relaxation in VASP, 6 runs (98 to 100 atoms): 787 to 2,716 s each on 16 vCPUs (AMD EPYC, Intel Xeon).", "r²SCAN response to a field in VASP, 4 runs (98 to 100 atoms): 1,477 to 3,785 s each on 16 vCPUs (AMD EPYC, Intel Xeon).", "r²SCAN+rVV10 force constants in VASP, 4 runs (98 to 100 atoms): 1,055 to 1,865 s each on 16 vCPUs (AMD EPYC, Intel Xeon).", "r²SCAN+rVV10 elastic constants in VASP, 6 runs (98 to 100 atoms): 1,477 to 5,336 s each on 16 vCPUs (AMD EPYC, Intel Xeon).", "HSE06 levels in VASP, 4 runs (98 to 100 atoms): 211 to 445 s each on 16 vCPUs (AMD EPYC, Intel Xeon).", "r²SCAN optical spectrum in VASP, 4 runs (98 to 100 atoms): 1,520 to 2,446 s each on 16 vCPUs (AMD EPYC, Intel Xeon)."]}